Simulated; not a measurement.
{"material": "Cr₃Si on AlSb(001)", "family": "semiconductors under one contact", "design": {"semiconductor": "AlSb", "face": "(001)", "contact": "Cr3Si"}, "name": "Cr₃Si on AlSb(001)", "semiconductor": "AlSb", "semiconductor_face": "(001)", "contact": "Cr3Si", "contact_structure": "A15", "contact_space_group": "Pm-3n", "spin": "none, so any magnetic order is left out", "terminating_element": null, "segregated_element": null, "method": "Periodic cells of alternating semiconductor and contact, each with two interfaces and its own orientation of the contact, which takes the strain. The learned potential PET-MAD chose each cell's endings and arrangement. Our DFT code then relaxed all but the semiconductor's middle in r²SCAN (PAW, 480 eV). A barrier joins r²SCAN's Fermi level to the bulk's HSE06 band edges through the electrostatic potential in that middle, with spin–orbit coupling in the valence edge. It and the interface energy are means of the cell's two interfaces. The interface energy is against the bulk semiconductor and the strained contact, whose strain energy is the learned potential's, at the chemical potentials given, which are in the middle of any range that is left free, and against the pure element for any added atoms. That with no reservoir has each cell at the potentials that favour it least, of those that the two crystals allow. A relaxation has settled once its forces are under 0.12 eV/Å and the next step promises under 0.03 eV, or once they are under 0.35 eV/Å and two steps have gained under 0.03 eV.", "check_against_measurements": {"summary": "The calculated electron barriers were compared with 84 published values, for cleanly laid metals and a few silicides on 16 semiconductors, and their difference between two semiconductors under one contact was 0.42 eV off (root mean square), or 0.38 eV without two partly finished cases. Diamond, SiC, GaN and ZnO were then set aside, as their barriers had been 0.6 to 1.2 eV off in separate checks of changing the contact, and on the other eleven it was 0.30 eV off, against 0.58 eV for predicting none, with barriers that were 0.16 eV too low on average, and nearly 0.4 eV on ZnS, ZnTe and CdTe. The difference between two contacts on one III–V crystal was worse than predicting none, and so was that between two nitrides or other such compounds on Si or Ge. On Ge, counting a later comparison, six of the seven contacts that were calculated under 0.35 eV measure 0.49 to 0.60. The ordered alloys, InAs, GaSb, AlSb, AlP, BP, BAs, BeTe, CdSe, the polar faces of CdS, compound contacts on any of these but Si and Ge, hole barriers, interface energies and the effect of changing the face are unchecked.", "properties": {"electron barrier": {"bar": "missed, with an error in a change of 0.42 eV, against a bar of 0.40 and 1.50 for predicting no change, once two partly finished cases are counted", "least_change_taken_as_resolved": "0.45 eV"}}, "failed": {"a barrier's change between two contacts on one III–V crystal": "an error in a change of 0.22 eV, against a bar of 0.40 and 0.17 for predicting no change", "a barrier's change between two nitrides or other such compounds on Si or Ge": "an error in a change of 0.36 eV, against a bar of 0.40 and 0.26 for predicting no change"}}, "notes": ["with one cell, the barrier is that of the arrangement found, and another search could give a different one", "every interface is clean and at 0 K; the search lets the outer 3 to 4 Å of each crystal mix, which for a reactive metal can take up most or all of the contact, as that may be only 11 Å thick", "the search is short and can miss the lowest arrangement, and the barriers have no image lowering or band bending", "the k-mesh is shifted to leave out the zone's centre, so states at a band's very edge aren't sampled; a negative barrier means that the Fermi level lies in the band, and its size is rough", "VASP supplied the band edges' small steps from the k-mesh to the true extrema, and the spin–orbit shift"], "electron_barrier_eV": 0.56, "hole_barrier_eV": 1.01, "hse06_band_gap_eV": 1.57, "interface_energy_J_per_m2": 2.07, "interface_energy_with_no_reservoir_J_per_m2": 2.28, "values_are": "means over the cells", "cells_without_a_result": 0, "barrier_standard_error_eV": 0.14, "barrier_standard_error_is": "from the 0.14 eV by which such a contact's cells usually scatter", "chemical_potentials_against_the_elements_eV": {"Al": -0.27, "Sb": -0.27, "Cr": -0.23, "Si": -0.7}, "cells": [{"contact_face": "(100)", "contact_strains_percent": [-2.5, -2.5], "area_angstrom2": 38.2, "formula": "Al18Cr34Sb16Si12", "electron_barrier_eV": 0.56, "hole_barrier_eV": 1.01, "interface_energy_J_per_m2": 2.07, "k_mesh": [4, 4, 1], "largest_force_eV_per_angstrom": 0.087, "relaxation_settled": true, "thickest_mixed_layer_angstrom": 0.0, "contact_atoms": 46, "contact_atoms_over_3.6_angstrom_from_the_semiconductors": 30, "structure_from_the_learned_potential": {"lattice_angstrom": [[4.37, 4.37, 0.0], [-4.37, 4.37, 0.0], [-0.008, 0.018, 38.732]], "species": ["Si", "Si", "Cr", "Cr", "Cr", "Cr", "Cr", "Cr", "Cr", "Cr", "Cr", "Cr", "Si", "Si", "Al", "Al", "Sb", "Sb", "Al", "Al", "Sb", "Sb", "Al", "Al", "Sb", "Sb", "Al", "Al", "Sb", "Sb", "Al", "Al", "Sb", "Sb", "Al", "Al", "Sb", "Sb", "Al", "Al", "Sb", "Sb", "Al", "Al", "Sb", "Sb", "Al", "Al", "Si", "Si", "Cr", "Cr", "Cr", "Cr", "Cr", "Cr", "Cr", "Cr", "Cr", "Cr", "Si", "Si", "Cr", "Cr", "Si", "Si", "Cr", "Cr", "Cr", "Cr", "Cr", "Cr", "Si", "Si", "Cr", "Cr", "Cr", "Cr", "Cr", "Cr"], "cartesian_positions_angstrom": [[2.202, 4.358, -15.22], [-2.169, 4.358, -15.22], [0.017, 7.623, -15.202], [0.017, 5.46, -15.201], [0.017, 1.09, -15.201], [0.017, 3.253, -15.202], [2.202, 6.544, -14.06], [-2.168, 6.544, -14.06], [-3.313, 4.357, -13.033], [3.345, 4.356, -13.034], [1.058, 4.357, -13.033], [-1.026, 4.356, -13.033], [0.015, 6.542, -12.959], [0.015, 2.173, -12.959], [2.199, 6.551, -11.614], [-2.171, 6.551, -11.614], [2.184, 4.366, -10.062], [-2.186, 4.366, -10.062], [4.369, 4.372, -8.493], [-0.002, 4.373, -8.493], [0.001, 2.187, -6.968], [0.001, 6.558, -6.968], [-2.185, 2.185, -5.408], [2.185, 2.185, -5.408], [-2.185, 4.37, -3.863], [2.185, 4.37, -3.863], [0.0, 0.0, -2.318], [0.0, 4.37, -2.318], [0.0, 2.185, -0.772], [0.0, 6.555, -0.772], [2.185, 6.555, 0.772], [2.185, 2.185, 0.772], [-2.185, 4.37, 2.318], [2.185, 4.37, 2.318], [0.0, 0.0, 3.863], [0.0, 4.37, 3.863], [0.0, 2.185, 5.408], [0.0, 6.555, 5.408], [-2.186, 2.184, 6.936], [2.184, 2.184, 6.935], [-2.184, 4.369, 8.501], [2.186, 4.369, 8.5], [0.0, 4.369, 10.024], [-0.0, -0.002, 10.023], [0.007, 6.555, 11.594], [0.008, 2.185, 11.594], [2.193, 2.193, 13.15], [-2.178, 2.193, 13.15], [-2.176, 4.377, 14.493], [2.193, 4.377, 14.493], [0.008, 3.336, 14.566], [0.008, 7.706, 14.566], [0.009, 5.416, 14.569], [0.009, 1.046, 14.569], [-2.175, 6.56, 15.596], [-2.175, 2.189, 15.596], [-3.259, 4.375, 16.738], [1.112, 4.375, 16.738], [-1.095, 4.376, 16.739], [3.276, 4.375, 16.739], [0.01, 6.561, 16.754], [0.01, 2.191, 16.754], [-2.176, 2.19, 17.864], [-2.176, 6.56, 17.864], [2.193, 4.376, 19.001], [-2.177, 4.376, 19.001], [0.008, 3.277, 19.006], [0.008, 7.647, 19.006], [0.008, 1.103, 19.006], [0.008, 5.473, 19.006], [-2.176, 2.188, 20.133], [-2.176, 6.559, 20.133], [0.009, 2.19, 21.266], [0.009, 6.56, 21.266], [3.281, 4.375, 21.263], [-1.089, 4.375, 21.263], [-3.264, 4.374, 21.264], [1.106, 4.374, 21.264], [-2.176, 2.19, 22.405], [-2.176, 6.56, 22.405]]}, "structure_relaxed_in_r2scan": {"lattice_angstrom": [[4.37, 4.37, 0.0], [-4.37, 4.37, 0.0], [-0.018, 0.015, 38.735]], "species": ["Si", "Si", "Cr", "Cr", "Cr", "Cr", "Cr", "Cr", "Cr", "Cr", "Cr", "Cr", "Si", "Si", "Al", "Al", "Sb", "Sb", "Al", "Al", "Sb", "Sb", "Al", "Al", "Sb", "Sb", "Al", "Al", "Sb", "Sb", "Al", "Al", "Sb", "Sb", "Al", "Al", "Sb", "Sb", "Al", "Al", "Sb", "Sb", "Al", "Al", "Sb", "Sb", "Al", "Al", "Si", "Si", "Cr", "Cr", "Cr", "Cr", "Cr", "Cr", "Cr", "Cr", "Cr", "Cr", "Si", "Si", "Cr", "Cr", "Si", "Si", "Cr", "Cr", "Cr", "Cr", "Cr", "Cr", "Si", "Si", "Cr", "Cr", "Cr", "Cr", "Cr", "Cr"], "cartesian_positions_angstrom": [[2.208, 4.363, -15.222], [-2.162, 4.363, -15.222], [0.024, 7.64, -15.188], [0.024, 5.457, -15.187], [0.024, 1.087, -15.188], [0.024, 3.27, -15.188], [2.209, 6.548, -14.048], [-2.161, 6.549, -14.048], [-3.229, 4.364, -12.988], [3.279, 4.364, -12.995], [1.142, 4.364, -12.987], [-1.091, 4.364, -12.995], [0.024, 6.549, -12.93], [0.024, 2.179, -12.93], [2.21, 6.553, -11.589], [-2.16, 6.553, -11.589], [2.184, 4.37, -10.029], [-2.186, 4.37, -10.029], [4.37, 4.369, -8.484], [-0.0, 4.369, -8.484], [-0.0, 2.184, -6.948], [-0.0, 6.554, -6.948], [-2.185, 2.185, -5.408], [2.185, 2.185, -5.408], [-2.185, 4.37, -3.863], [2.185, 4.37, -3.863], [0.0, 0.0, -2.318], [0.0, 4.37, -2.318], [0.0, 2.185, -0.772], [0.0, 6.555, -0.772], [2.185, 6.555, 0.772], [2.185, 2.185, 0.772], [-2.185, 4.37, 2.318], [2.185, 4.37, 2.318], [0.0, 0.0, 3.863], [0.0, 4.37, 3.863], [0.0, 2.185, 5.408], [0.0, 6.555, 5.408], [-2.185, 2.184, 6.937], [2.185, 2.184, 6.937], [-2.184, 4.369, 8.481], [2.186, 4.369, 8.481], [0.002, 4.368, 10.018], [0.002, -0.002, 10.018], [0.003, 6.553, 11.565], [0.003, 2.183, 11.565], [2.189, 2.195, 13.126], [-2.181, 2.195, 13.126], [-2.18, 4.379, 14.468], [2.19, 4.379, 14.468], [0.005, 3.265, 14.53], [0.005, 7.636, 14.53], [0.005, 5.494, 14.527], [0.005, 1.124, 14.527], [-2.179, 6.563, 15.584], [-2.179, 2.193, 15.584], [-3.271, 4.378, 16.724], [1.1, 4.378, 16.724], [-1.089, 4.378, 16.724], [3.282, 4.378, 16.724], [0.006, 6.563, 16.759], [0.006, 2.193, 16.759], [-2.179, 2.193, 17.843], [-2.179, 6.563, 17.843], [2.191, 4.378, 18.981], [-2.179, 4.378, 18.981], [0.006, 3.274, 19.01], [0.006, 7.644, 19.01], [0.006, 1.112, 19.01], [0.006, 5.482, 19.01], [-2.179, 2.193, 20.136], [-2.179, 6.563, 20.136], [0.006, 2.193, 21.29], [0.006, 6.563, 21.29], [3.272, 4.378, 21.262], [-1.099, 4.378, 21.262], [-3.26, 4.378, 21.262], [1.11, 4.378, 21.262], [-2.179, 2.193, 22.429], [-2.179, 6.563, 22.429]]}}], "notes_on_the_results": {"notes": ["the search could add or remove atoms at the chemical potentials given, as if from a reservoir, and the interface energy includes what that gained; had the two crystals been their only source, with pure elements left over, the same cells would give 2.28 J/m², or less if those elements reacted in turn"]}, "run_times": ["structure search with the learned potential PET-MAD (80 atoms): 543 s on 16 vCPUs (AMD EPYC).", "r²SCAN relaxation in our DFT code (80 atoms): 69 s on 16 vCPUs (AMD EPYC).", "r²SCAN single point in our DFT code (80 atoms): 278 s on 16 vCPUs (Intel Xeon)."]}